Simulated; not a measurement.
{"formula": "Rh5PdAl4", "space_group": "P4/mmm", "property": "optical response and colour of a metal", "method": {"name": "r²SCAN", "program": "dft", "known_error": "In our tests on 21 metals, its reflectance near 633 nm missed the measured one by 4 percentage points in the median, but by 19 to 28 in copper, TiN and AuAl₂, and in an earlier test by 38 in VN."}, "notes": ["The spectrum is that of independent particles, without local fields or spin–orbit coupling. The free electrons' damping isn't calculated, but taken as 0.1 eV. The transitions between bands are smeared by 0.1 eV, and their lifetimes, which would smooth peaks and dips, are left out.", "A reflectance is a flat surface's at normal incidence, and the colour is that of its mirror reflection in daylight. They and ε are means over polarisations. The film is free-standing and has that mean ε, and the sunlight is AM1.5G. The sphere is far smaller than the wavelength, and a value for a range is a mean over photon energy.", "The lowest plasmon is taken as the first energy at which ε₁ rises through zero with an ε₂ under 2, or under 5 if that zero is sharp. The strongest peak of energy loss can lie far higher. Over 8 eV ε₁ often grazes zero, so the plasmon can be many eV wide, and another zero could have counted. Its energy hasn't been tested against measurement."], "values": {"unscreened_plasma_energy_of_free_electrons_eV": 4.11, "least_unscreened_plasma_energy_over_polarisations_eV": 2.29, "polarisation_of_plasmon_and_onset": "across c", "lowest_plasmon_eV": 19.31, "interband_onset_eV": null, "reflectance_percent": {"450 nm": 51, "550 nm": 53, "633 nm": 60, "650 nm": 61}, "permittivity_at_633_nm": {"ε1": -5.8, "ε2": 19}, "interband_ε2": {"0.5 eV": 58, "0.75 eV": 44, "1 eV": 36, "1.25 eV": 32, "1.5 eV": 25, "2 eV": 18, "3 eV": 12, "5 eV": 5.1}, "plasmonic_quality_−ε1/ε2_at_633_nm": 0.3, "colour_CIELAB": {"L*": 79, "a*": 3, "b*": 4, "C*": 5}, "sunlight_absorbed_by_an_opaque_piece_percent": 40, "daylight_through_a_10_nm_film_percent": 27, "width_of_hyperbolic_range_eV": 0.0, "absorption_of_a_small_sphere_in_water_um2_per_um3": {"400 to 700 nm": 18, "700 to 1350 nm": 5.2}, "mean_interband_ε2_from_800_to_2500_nm": 38}, "structure": {"cell": {"a": 2.946, "c": 15.564}, "sites": [["Rh", "1a", 0, 0, 0], ["Rh", "2g", 0, 0, 0.191], ["Rh", "2g", 0, 0, 0.3804], ["Pd", "1d", 0.5, 0.5, 0.5], ["Al", "2h", 0.5, 0.5, 0.0973], ["Al", "2h", 0.5, 0.5, 0.2927]], "relaxed_in": "r²SCAN", "starting_structure": "a calculated one from the Alexandria database"}, "ground_state": {"method": "r²SCAN", "program": "dft", "energy_above_hull_meV_per_atom": 33, "magnetic_order": "none"}, "notes_on_the_results": {"notes": ["The free electrons' plasma energy is 4.11 eV (4.8 across c and 2.3 along c). The plasmon is given for light polarised across c, where the crystal conducts best. That polarisation's ε₁ first rises through zero at 4.73 eV, but with an ε₂ of 5.1 that is too damped to count as a plasmon. The lowest zero that is sharp, or has little loss, is the plasmon at 19.31 eV.", "Up to 8 eV, the mean ε₂ of the transitions between bands has a local peak of 6.8 at 6.7 eV. For light polarised across c, the ε₂ of the transitions between bands is already over 1 at 0.3 eV, the lowest energy that is looked at, so no onset is given. A clear window, in which it stays under 1 just above the plasmon, is looked for only where the plasmon lies under 5 eV.", "At 633 nm, depending on the polarisation, it reflects 61% across c and 58% along c, a contrast of 3 points.", "Between 0.5 and 5 eV, a small sphere of it in water absorbs with its most prominent peak at 4.60 eV, where its cross-section for each volume is 67 μm² per μm³ and ε is −0.35 + 5.4i. The sphere's plasmon needs ε₁ near −3.5 and a small ε₂.", "From 0.3 eV, the lowest energy that is looked at, to 0.89 eV, ε₁ is negative for one polarisation and positive for another, and that is the widest of several such stretches. But to count as hyperbolic it has to be larger in size than ε₂ in both, and no such range is 0.05 eV wide. Within that stretch it comes nearest at 0.57 eV, where ε is −60 + 59i across c and 22 + 67i along c."]}, "run_times": {"this_property": ["r²SCAN single point with independent-particle optics (10 atoms, 484 k-points, 242-point k-mesh for the optics, 132 bands, k·p interpolation between the k-points): 1.8 min on 4 vCPUs (AMD EPYC)."]}}